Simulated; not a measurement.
{"formula": "Sc2Ru2In", "space_group": "Immm", "property": "orbital make-up of the electronic states", "method": {"name": "r²SCAN, with Löwdin's projections of the states", "program": "our DFT code", "known_error": "In our tests on 61 crystals, our DFT code and VASP agreed within 0.05 eV on a centre and 1 point on a share nine times in ten, but another choice of orbitals often changes a share by 10 to 60% of itself, and typically moves a centre by 0.1 eV, or by 0.3 for an early metal's d and 0.7 for a metal's p."}, "notes": ["Our DFT code projects the states on free atoms' orbitals, made orthogonal by Löwdin's method, and our own script averages over energy, so counts and shares are approximate.", "A shell's centre is the mean energy of the middle 80% of its filled states, over all its element's atoms, and its marks are the means around their 10% and 90% points. Its count includes its share of the bonds, so a formally empty shell has one too.", "Energies are from the Fermi level, and states are counted down to −12 eV, or −17 for Sc 3d, In 5s and In 5p. A shell may have gaps between its marks, so its centre is a mean and needn't be a level. Weight in a distant band can pull a mark far out, and the centre too.", "Densities of states are of both spins, and are converged to about 5%, except beside narrow peaks and in dips. Those at the Fermi level are averaged over about 0.1 eV, so beside a steep edge they take in its tail.", "The rest of the states lies in shells that aren't named, such as most elements' outer s, or in no orbital, as between the atoms. Most metals' empty p shells aren't projected on, so their neighbours' counts and shares take in part of that weight.", "The d shell of Sc is wide enough to take in part of the neighbours' states, so its weight in the filled states and at the Fermi level can be too high.", "These states are calculated without spin–orbit coupling, which would split In 5p."], "values": {"filled_shells": {"Sc 3d": {"electrons_per_atom": 1.7, "centre_eV": -1.89, "lower_mark_eV": -4.1, "upper_mark_eV": -0.4}, "Ru 4d": {"electrons_per_atom": 7.5, "centre_eV": -2.15, "lower_mark_eV": -3.6, "upper_mark_eV": -0.7}, "In 5s": {"electrons_per_atom": 1.2, "centre_eV": -6.34, "lower_mark_eV": -7.3, "upper_mark_eV": -2.5}, "In 5p": {"electrons_per_atom": 2.3, "centre_eV": -2.82, "lower_mark_eV": -4.4, "upper_mark_eV": -0.7}}, "states_at_the_fermi_level_per_eV_per_atom": 0.48, "mean_states_per_eV_per_atom_in_ranges_from_the_fermi_level": {"−1.5 to 0 eV": 0.97, "−0.3 to 0 eV": 0.61, "0 to 0.3 eV": 0.5, "0 to 1.5 eV": 0.73}, "shares_at_the_fermi_level_percent": {"Ru 4d": 43, "Sc 3d": 28, "In 5p": 14, "In 5s": 2, "the rest": 14}, "states_at_the_fermi_level_per_eV_per_atom_of_its_element": {"Sc 3d": 0.34, "Ru 4d": 0.51, "In 5s": 0.041, "In 5p": 0.33}}, "structure": {"cell": {"a": 4.437, "b": 5.591, "c": 7.565}, "sites": [["Sc", "4i", 0, 0, 0.291], ["Ru", "4g", 0, 0.286, 0], ["In", "2b", 0, 0.5, 0.5]], "relaxed_in": "r²SCAN", "starting_structure": "a calculated one from the Alexandria database"}, "ground_state": {"method": "r²SCAN", "program": "our DFT code", "energy_above_hull_meV_per_atom": 100, "magnetic_order": "none"}, "notes_on_the_results": {"notes": ["Within 1.5 eV of the Fermi level the density of states, per eV and atom and averaged over about 0.1 eV, is highest (1.61) at −1.10 eV. Within 1.5 eV of the Fermi level it is lowest (0.47) at +0.10 eV."]}, "run_times": {"this_property": ["Our DFT code, r²SCAN single point with density of states (5 atoms, 10×10×10 k-mesh, 19×19×19 k-mesh for the density of states): 36 s on 16 vCPUs (Intel Xeon)."]}}